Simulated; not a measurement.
{"formula": "Cu3ZnV4O14", "space_group": "P1", "property": "band gap", "method": {"name": "HSE06, without phonons or spin–orbit coupling", "program": "dft", "known_error": "In our tests on nine magnetic oxides of copper, HSE06's gap was always wider than the measured one, by 1.4 eV on average."}, "notes": ["The least direct gap is taken within one spin.", "Excitations within a partly filled d shell can absorb light far below this gap.", "Coordinates of k are in the reciprocal axes of the conventional cell.", "The remaining notes are on the crystal's structure and ground state.", "r²SCAN can choose the wrong magnetic order, or give one to a crystal that really has none."], "values": {"band_gap_eV": 3.34, "gap_type": "between opposite spins", "valence_top_at": "zone-boundary point k = (0.5, 0, 0)", "conduction_bottom_at": "zone-boundary point k = (0, 0, 0.5)", "least_direct_gap_eV": 3.65, "least_direct_gap_at": "zone-boundary point k = (0, 0, 0.5)", "sizes_of_the_largest_moments_within_atomic_spheres_μB": {"Cu": 0.76}}, "structure": {"cell": {"a": 5.511, "b": 5.603, "c": 10.087, "alpha": 104.18, "beta": 103.38, "gamma": 92.55}, "sites": [["Cu", "1a", 0, 0, 0], ["Cu", "1a", 0.1487, 0.8522, 0.5009], ["Cu", "1a", 0.6214, 0.6076, 0.5279], ["Zn", "1a", 0.795, 0.4962, 0.0358], ["V", "1a", 0.3793, 0.7721, 0.2233], ["V", "1a", 0.3787, 0.6768, 0.7993], ["V", "1a", 0.8429, 0.2285, 0.3019], ["V", "1a", 0.9357, 0.2281, 0.7267], ["O", "1a", 0.0385, 0.0662, 0.3859], ["O", "1a", 0.0843, 0.7648, 0.1161], ["O", "1a", 0.1955, 0.8621, 0.8744], ["O", "1a", 0.2491, 0.3646, 0.767], ["O", "1a", 0.3741, 0.7145, 0.3845], ["O", "1a", 0.3884, 0.7367, 0.6378], ["O", "1a", 0.5353, 0.0687, 0.254], ["O", "1a", 0.5318, 0.5636, 0.1396], ["O", "1a", 0.6643, 0.716, 0.9104], ["O", "1a", 0.7468, 0.4028, 0.6487], ["O", "1a", 0.845, 0.5134, 0.4091], ["O", "1a", 0.8616, 0.2187, 0.8849], ["O", "1a", 0.9288, 0.2513, 0.1506], ["O", "1a", 0.9143, 0.9434, 0.6144]], "relaxed_in": "r²SCAN", "starting_structure": "a calculated one from the Materials Project"}, "ground_state": {"method": "r²SCAN", "program": "dft", "energy_above_hull_meV_per_atom": 2, "band_gap_eV": 1.31, "magnetic_order": "ferrimagnetic"}, "notes_on_the_results": {"notes": ["The valence top is in the majority spin, and the conduction bottom in the other."]}, "run_times": {"this_property": ["HSE06 single point with band energies (22 atoms, 32 k-points, bands at 7 k-points, spin-polarised): 2.8 min on 16 vCPUs (AMD EPYC)."]}}